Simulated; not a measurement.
{"formula": "Mn2Co2NiRhAl2", "space_group": "P-4m2", "property": "relaxed structure and formation energy", "method": {"name": "r²SCAN", "program": "dft", "known_error": "On magnetic metals in our tests, it missed measured formation enthalpies by 0.08 eV per atom and volumes by 2% on average. Its competing phases and elements may have used any of our builds. Put on one zero, their energies agreed within 0.13 meV per atom in nine of ten, but about one magnetic run in fifty ended in another state."}, "notes": ["A learned potential took the relaxation's first steps, and DFT finished it. No distortion of lower symmetry was looked for, except any that an order of spins or orbitals brings, so the crystal may be unstable against one.", "The hull is built from a list of measured and predicted phases of these elements, in the same method. Most of those were relaxed by a learned potential and then loosely by DFT, which in a few left the potential's cell as it was.", "In our tests the cohesive energies of 22 transition metals missed by 0.4 eV per atom on average, and a compound carries its elements' errors in proportion.", "The states at the Fermi level are averaged over about 0.1 eV.", "A label such as Co1 counts that element's sites, in the structure's order.", "Our list of phases has no other structure of this formula, so none was compared.", "r²SCAN puts the magnetic metals Cr, Fe and Co too low in energy beside many of their compounds, so one that has been made can seem unstable, most of all where that element is among its competing phases. In our tests, the formation energies of CoSb, Co₂P, Zr₂Co, HfCo₂, FeGe, FeSi and Cr₃Si lay about 0.1 to 0.2 eV per atom above measured ones, but those of Pt's alloys with Cr or Fe (CrPt₃, FePt, FePt₃ and Fe₃Pt) lay about as far below.", "r²SCAN can give a metal moments that are too large, or that the real one lacks, and can choose the wrong order."], "values": {"formation_energy_eV_per_atom": -0.535, "energy_above_hull_meV_per_atom": 53, "cohesive_energy_eV_per_atom": 4.68, "band_gap_eV": 0.0, "states_at_fermi_level_per_eV_per_atom": 0.3, "unenhanced_sommerfeld_coefficient_mJ_per_K2_per_mol_of_atoms": 0.7, "density_g_per_cm3": 7.56, "volume_Å3_per_atom": 12.18, "magnetic_order": "ferromagnetic", "kind_of_order_is_decided_in_this_method": true, "net_moment_μB_per_formula_unit": 9.15, "dimensions_of_bonding": 3, "is_polar": false, "nearest_neighbours_Å": {"Mn–Co": 2.48, "Mn–Ni": 2.48, "Co–Al": 2.5, "Rh–Al": 2.52}, "neighbours": {"Mn": "4 Co (2 at 2.48 and 2 at 2.54 Å), 2 Ni at 2.48 Å, 2 Rh at 2.54 Å and 6 Al (1 at 2.84, 4 at 2.90 and 1 at 2.96 Å)", "Co1": "4 Mn at 2.48 Å, 4 Al at 2.50 Å, 4 Ni at 2.90 Å and 2 Rh at 2.90 Å", "Co2": "4 Al at 2.52 Å, 4 Mn at 2.54 Å, 4 Rh at 2.90 Å and 2 Ni at 2.90 Å", "Ni": "4 Mn at 2.48 Å, 4 Al at 2.50 Å and 6 Co at 2.90 Å", "Rh": "4 Al at 2.52 Å, 4 Mn at 2.54 Å and 6 Co at 2.90 Å", "Al": "4 Co (2 at 2.50 and 2 at 2.52 Å), 2 Ni at 2.50 Å, 2 Rh at 2.52 Å and 6 Mn (1 at 2.84, 4 at 2.90 and 1 at 2.96 Å)"}, "lowest_mixture_of_other_formulas": [{"formula": "MnCoNiAl", "space_group": "F-43m", "share_of_atoms": 0.5, "formation_energy_eV_per_atom": -0.499, "structure_is_from": "OQMD"}, {"formula": "RhAl", "space_group": "Pm-3m", "share_of_atoms": 0.25, "formation_energy_eV_per_atom": -1.167, "structure_is_from": "the Materials Project"}, {"formula": "MnCo2", "space_group": "Cmmm", "share_of_atoms": 0.125, "formation_energy_eV_per_atom": -0.151, "structure_is_from": "our own calculations"}, {"formula": "Mn2Co", "space_group": "I4/mmm", "share_of_atoms": 0.125, "formation_energy_eV_per_atom": -0.227, "structure_is_from": "our own calculations"}], "energy_above_that_mixture_meV_per_atom": 53}, "structure": {"cell": {"a": 4.098, "c": 5.8}, "sites": [["Mn", "2g", 0, 0.5, 0.242], ["Co", "1a", 0, 0, 0], ["Co", "1c", 0.5, 0.5, 0.5], ["Ni", "1b", 0.5, 0.5, 0], ["Rh", "1d", 0, 0, 0.5], ["Al", "2g", 0, 0.5, 0.7531]], "relaxed_in": "r²SCAN", "before_relaxation": {"source": "a calculated one from the Open Quantum Materials Database", "space_group": "P-4m2", "cell": {"a": 4.106, "c": 5.793}, "sites": [["Mn", "2g", 0, 0.5, 0.2427], ["Co", "1a", 0, 0, 0], ["Co", "1c", 0.5, 0.5, 0.5], ["Ni", "1b", 0.5, 0.5, 0], ["Rh", "1d", 0, 0, 0.5], ["Al", "2g", 0, 0.5, 0.7551]]}}, "notes_on_the_results": {"notes": ["The formation energy is relative to antiferromagnetic δ-Mn (lower in r²SCAN than its usual form), ferromagnetic fcc Co (lower in r²SCAN than its usual form), ferromagnetic fcc Ni, fcc Rh and fcc Al."]}, "run_times": {"relaxation_and_ground_state": ["The learned potential PET-OMat, first guess at the structure, which DFT may not use (8 atoms): 11 s on 4 vCPUs (AMD EPYC).", "r²SCAN single point, 10 runs (8 atoms, spin-polarised): from 12 s (96 k-points) to 32 s (864 k-points) on 4 vCPUs (AMD EPYC), summing to 3.1 min.", "r²SCAN single point, 8 runs (spin-polarised): from 13 s (16 atoms, 196 k-points, light settings) to 41 s (16 atoms, 200 k-points, light settings) on 16 vCPUs (AMD EPYC), summing to 3.4 min.", "r²SCAN relaxation, 4 runs (spin-polarised, 5 steps): from 12 s (8 atoms, 392 k-points) to 47 s (16 atoms, 200 k-points) on 16 vCPUs (AMD EPYC), summing to 1.9 min.", "r²SCAN single point with band energies (8 atoms, 864 k-points, bands at 205 k-points, spin-polarised): 20 s on 16 vCPUs (AMD EPYC).", "r²SCAN single point with band energies (8 atoms, 864 k-points, bands at 6 k-points, spin-polarised): 37 s on 4 vCPUs (AMD EPYC).", "Together these used 1.7 vCPU-hours."]}}